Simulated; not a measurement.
{"fragment": "CHOH", "formula": "CH2O", "covered_by": "(Cp)*, 3 in the cell, or 1.6 a nm²", "abbreviations": {"Cp": "cyclopentadienyl, C5H5"}, "face": "Ir(211)", "about": "Part of a network of reactions for the thermal atomic layer deposition of Ir on itself. The slab was cut from the crystal at rev-vdW-DF2's lattice (a = 3.859 Å), and is 8.5 Å thick, with its lowest 50% of atoms held. It has (111) terraces three atoms wide, between (100) steps. In rev-vdW-DF2's tests of this slab with Cl, CO and an adatom, a finer k-mesh than the energies' moved an energy of adsorption by up to 0.008 eV (0.4%), a wider cell (where the site was the same) by 0.009 eV (0.5%), and more held layers by 0.02 eV (1.2%), where the percentages are of those energies' mean size.", "method": "Plane-wave PAW DFT in our DFT code. rev-vdW-DF2 made the structures and vibrations, from starts that learned potentials proposed, and r²SCAN+rVV10, optB88-vdW and RPBE are single points on those structures. optB88-vdW is close kin to rev-vdW-DF2, so their agreement shows little. RPBE has no dispersion, so it binds large fragments too weakly, to the slab and to each other. A star marks what is adsorbed. Energies are electronic, with no zero-point energy unless they say so. PET-MAD ran with D3 dispersion. The slab is Ir120, with its lowest 60 atoms held, in a cell of 1.82 nm² by 25 Å, with a dipole correction. Its k-mesh is 2×2 shifted for structures and 2×2 shifted for energies, which are extrapolated from a Gaussian smearing of 0.2 eV. Each energy had a search for lower electronic states. rev-vdW-DF2's also tested for a magnet, and the other methods have spin only where it found one. In a bond or a structure the slab's atoms are marked (s) and the layer's (l), and z is from the slab's highest atom under the layer alone. Atoms count as bonded within 1.22 times the sum of their covalent radii plus 0.1 Å, and hollows of different stacking aren't told apart. Wavenumbers are with the slab held still, so by the reduced mass the stretch of a bond to one of its atoms is too low, by up to about half where that atom is much the lighter. The layer is held still too, so the stretch of a heavy atom's bond to one of its light atoms can be several times too low. The layer's copies are spectators, and whatever the equation names is added to them. Every structure has that same count, which stay whole on the slab but are arranged anew, and its energy is taken against the layer alone, as its own search arranged it, which needn't be the lowest way. What is added can squeeze the spectators into the rest of a small cell, which can cost more than on a wide face at this coverage. Only a metal atom that is added, bare or in a complex, may bond to spectators, and not if one of its ligands is their like. Any other bond to one counts as another species, and so as another step. Whether such a layer would form, or last at a process's temperature, isn't tested here.", "the_layer_alone_in_rev-vdW-DF2": {"copies_by_their_bonds": {"C to 1 Ir (×5)": 3}}, "known_errors": ["Against 9 binding energies of H, O and small molecules on Ru, Rh and Ir, derived from measurements, the mean absolute error was 0.33 eV (29% of the mean size) in rev-vdW-DF2, 0.49 (43%) in r²SCAN+rVV10, 0.33 (29%) in optB88-vdW and 0.29 (25%) in RPBE. In rev-vdW-DF2, all of them were too strong. RPBE's error is mostly that of NH₃ and two alkanes, which it binds too weakly or not at all. In rev-vdW-DF2, 7 differences between them of over 0.2 eV (0.61 on average) were 25% off, and 100% had the right sign. So rev-vdW-DF2 missed our pass mark (0.2 eV and 25%, with differences under 50% off and 85% right in sign). Trends between faces are barely tested. No measured case had a halogen, a precursor or a large ligand, or was on Mo or a compound.", "That check is of clean faces. Among spectators only two values were checked, water's binding among O on Ru and CO's barrier to burning among O on Rh (with 0.44 of a layer, against the measured 0.5), and the mean absolute error was 0.18 eV (20% of the mean size) in rev-vdW-DF2, 0.33 (37%) in r²SCAN+rVV10, 0.18 (21%) in optB88-vdW and 0.27 (30%) in RPBE. These are too few for a pass.", "A lower arrangement may exist. A fragment that is no step's reactant has seldom had such a start.", "Of 161 random states and tops on covered faces, a search twice as long from another seed found one lower by over 0.1 eV for 29 (18%), by 1.12 eV at most, and only a higher one for 25. It found one for 1 of the 2 that had none.", "In 14 random cases with no spin in the narrower cells, VASP's r²SCAN+rVV10 gave the saddles' heights over their two ends within 0.008 eV of this program's on average (1.0% of their mean size), and 0.04 eV at worst."], "search": "The learned potential PET-MAD relaxed 66 starts, and then 32 changes to the lowest. Some were set aside, as it bonded to a spectator (3 starts); it broke up (1 start). Another learned potential relaxed the lowest again. DFT relaxed 4 of the proposed structures.", "reaction": "CH4(g) + H2O(g) → CHOH* + 2 H2(g)", "its_energy_eV": {"covered": {"rev-vdW-DF2": 0.44, "r²SCAN+rVV10": 0.46, "optB88-vdW": 0.45, "RPBE": 1.13, "range": "0.69 eV, 111% of their mean size (0.02 eV without RPBE)", "signs": "agree"}, "clean": {"rev-vdW-DF2": 0.45, "r²SCAN+rVV10": 0.47, "optB88-vdW": 0.47, "RPBE": 1.1}}, "rise_from_the_clean_face_eV": {"rev-vdW-DF2": -0.01, "r²SCAN+rVV10": -0.01, "optB88-vdW": -0.02, "RPBE": 0.03, "range": "0.05 eV, of values near zero (0.01 eV without RPBE)", "signs": "too near zero to tell"}, "in_rev-vdW-DF2": {"bonded": "C to 2 Ir", "bonded_on_the_clean_face": "C to 2 Ir", "bonds_to_the_slab_Å": {"C1–Ir(s)": [2.08, 2.09]}, "own_bonds_Å": {"C1–H2": 1.1, "C1–O3": 1.37, "O3–H4": 0.99}, "bader_charge_e": -0.17, "bader_charges_e": {"C1": 0.31, "H2": 0.05, "O3": -1.06, "H4": 0.54}, "work_function_eV": {"the_layer_alone": 4.24, "with_it": 4.28}, "wavenumbers_cm-1": "96 142 287 327 477 528 803 1061 1167 1347 2934 3289", "to_the_nearest_spectators_Å": ["H4–H(l) 2.89", "H4–H(l) 3.77", "C1–H(l) 4.02"], "structure_Å": "C1 0.00 0.00 1.42; H2 -0.65 -0.14 2.30; O3 1.27 0.26 1.86; H4 1.85 0.35 1.06; Ir(s) -0.32 -1.43 -0.07; Ir(s) -0.85 1.16 -0.08; H(l) 4.28 1.54 2.09; H(l) 5.29 -0.19 2.52; H(l) -2.73 2.86 2.12"}, "notes": ["Some of the clean face's values are from a cell of another width."], "run_times": ["a search for a fragment's layers with the learned potential PET-MAD (220 atoms): 7,544 s on 16 vCPUs (AMD EPYC).", "anneals by molecular dynamics, and relaxations with a learned potential, and not DFT (150 atoms): 92 s on one shared H100.", "relaxations with a learned potential, and not DFT, 2 runs (150 to 154 atoms): 2 s each on one shared H100.", "rev-vdW-DF2 relaxation of a slab in our DFT code, 8 runs (150 to 154 atoms): 397 to 1,380 s each on 16 vCPUs (AMD EPYC, Intel Xeon).", "rev-vdW-DF2 single point on a slab in our DFT code, with a search for lower electronic states, 4 runs (150 to 154 atoms): 77 to 1,744 s each on 16 vCPUs (AMD EPYC, Intel Xeon).", "a search for a fragment's poses with the learned potential PET-MAD (124 atoms): 261 s on 16 vCPUs (AMD EPYC).", "a search for a fragment's poses among spectators with the learned potential PET-MAD (154 atoms): 491 s on 16 vCPUs (AMD EPYC).", "r²SCAN+rVV10 single point on a slab in our DFT code, with a search for lower electronic states, 2 runs (150 to 154 atoms): 275 to 1,020 s each on 16 vCPUs (AMD EPYC, Intel Xeon).", "optB88-vdW single point on a slab in our DFT code, with a search for lower electronic states, 2 runs (150 to 154 atoms): 106 to 316 s each on 16 vCPUs (AMD EPYC, Intel Xeon).", "RPBE single point on a slab in our DFT code, with a search for lower electronic states, 2 runs (150 to 154 atoms): 76 to 105 s each on 16 vCPUs (AMD EPYC, Intel Xeon).", "rev-vdW-DF2 force constants of an adsorbate by finite differences in our DFT code (154 atoms): 1,023 s on 16 vCPUs (Intel Xeon)."]}